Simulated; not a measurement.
{"material": "amorphous SiO₂/largely crystalline HfO₂ with an oxide layer of 75% Be and 25% Ga", "family": "dipole layers between amorphous silica and largely crystalline hafnia", "design": {"dopant": "Ga", "codopant": "Be", "share": 75}, "added_cations_1e14_per_cm2": {"Be": 5.44, "Ga": 1.81}, "method": "Learned potentials made this structure. NEP89 quenched the two films, and PET-MAD relaxed them, and then, with every mass set to 25 u, melted the middle of the stack at 5000 K, held it at 3200 K for 4.5 ps, cooled it to 1400 K in 9 ps and then to 100 K, and relaxed it. r²SCAN at 500 eV (PAW, Γ point, dipole correction) then relaxed it for up to 12 steps, towards 0.12 eV/Å. Atoms tagged 0 stayed where the potentials put them, and those tagged 2 moved as one body. The undoped stacks' and crystalline oxides' values were calculated beforehand in the DFT code, with the same PAW files. A threshold shift is the vacuum step of a blank, which is the same stack with a layer of HfO₂, less this stack's.", "check_against_measurements": "This method missed its check: for six elements, differences between mean shifts were 0.32 V off, where 0.25 was allowed and predicting no change gives 0.44. That supports a large change's direction, and not its size. The other quantities are unchecked. No measured shift was compared for Be. No measured shift was compared for Ga.", "limits": "There is no silicon channel, gate metal or fixed charge, and the layer was put at the interface by hand. The potentials have no explicit long-range electrostatics. PET-MAD's energies favour large dipoles more than r²SCAN's do, so it probably exaggerates differences between layers. The slab's free faces can set its gap. The melt's height is fixed by an assumed volume for each oxide, which the added thickness mostly repeats.", "note": "This is one small glass. Its step scatters from glass to glass by 0.6 to 1.2 V, depending on the layer, so only the mean of many is a prediction. A state's shares are as the DFT code divides it among the atoms, and another division would give other shares.", "zero_of_the_shifts": "The blank only adds HfO₂ to HfO₂, which should shift nothing, yet its vacuum step lies 0.26 ± 0.05 V from that of the stack with no layer, for an unknown cause. So the zero of these shifts is unsure by about that much, and those from the blank were mostly more negative than the measured ones.", "threshold_shift_of_all_cells_V": {"mean": 0.144, "standard_error": 0.078, "cells": 127, "mean_from_the_stack_with_no_layer": 0.412}, "r2SCAN": {"vacuum_step_hafnia_less_silica_eV": -0.818, "slab_gap_eV": 3.997, "highest_filled_state_shares": {"O": 0.96, "Si": 0.0, "Hf": 0.04, "Ga": 0.0, "Be": 0.0}, "lowest_empty_state_shares": {"O": 0.51, "Si": 0.01, "Hf": 0.45, "Ga": 0.02, "Be": 0.01}, "threshold_shift_V": -1.036, "largest_force_left_eV_per_angstrom": 0.049, "dopants": {"Be": {"effective_coordination_number": 3.05, "oxygen_bond_angstrom": 1.576, "share_of_its_oxygens_on_Si": 0.56, "share_of_its_oxygens_on_Hf": 0.56}, "Ga": {"effective_coordination_number": 3.94, "oxygen_bond_angstrom": 1.858, "share_of_its_oxygens_on_Si": 0.25, "share_of_its_oxygens_on_Hf": 0.75}}, "Si_O_Si_bridges": 41, "oxygens_on_one_Si": 14, "O_O_bonds": 0}, "structure_from_the_learned_potentials": {"cell_angstrom": [10.5, 10.5, 28.0], "elements": "O O O O O O O O O O Si O O Si O Si O Si Si Si O O Si O Si Si O O O O O O O O O Si Si Si Si O O O O Si Si Si Si O O O O O O Si O Si Si Si O Si Si O O O Si O O O O O O O Hf O O Hf O O O Hf Hf O Hf O Hf Hf Hf Hf O Hf O O Hf O O O Hf Hf Hf O O O O O O O O O O O O Hf Hf O Hf Hf O O O Hf O O Hf O O O O O Hf O O O O O O Hf O O Hf O O O O Hf O O O Ga O Be Ga Be Be O O O O O Be Be Be", "tags": "00000010100110011001011100111000000101111111001101010010101110101011111111121122221111221121212211222221111222121122121111112121212212212211222211111111111111111", "positions_angstrom": [[5.554, 1.892, 6.274], [6.562, 4.452, 5.765], [10.26, 9.547, 7.711], [0.335, 1.472, 8.83], [4.855, 10.169, 7.638], [3.696, 0.195, 5.297], [8.658, 4.811, 12.317], [0.95, 10.071, 5.384], [1.205, 8.135, 12.093], [6.982, 8.707, 7.739], [5.445, 3.518, 6.568], [5.464, 7.162, 14.358], [4.55, 1.03, 11.536], [2.313, 3.588, 6.201], [0.058, 5.784, 7.976], [3.472, 7.626, 9.652], [2.188, 5.633, 12.626], [0.138, 5.9, 6.362], [1.889, 1.726, 8.433], [4.647, 8.451, 13.906], [4.656, 7.613, 8.543], [2.203, 6.93, 8.984], [8.034, 6.273, 12.712], [7.979, 3.945, 9.859], [2.177, 0.62, 5.757], [10.296, 10.442, 9.039], [6.44, 6.214, 12.262], [4.572, 9.498, 15.194], [8.926, 2.264, 11.575], [8.821, 9.131, 5.68], [3.919, 3.954, 6.11], [5.776, 3.847, 8.158], [0.394, 7.495, 6.012], [2.238, 0.575, 7.366], [6.264, 9.827, 5.498], [5.62, 10.294, 11.454], [7.304, 8.705, 6.125], [2.999, 1.474, 11.32], [0.941, 5.946, 9.365], [2.57, 2.924, 11.923], [8.922, 0.158, 9.927], [6.06, 5.766, 9.816], [3.068, 9.058, 10.297], [2.589, 4.519, 11.554], [7.601, 5.665, 6.208], [6.919, 4.729, 8.962], [8.632, 0.667, 11.461], [9.855, 8.352, 14.962], [7.612, 5.646, 7.83], [4.098, 6.975, 11.023], [9.173, 5.46, 5.761], [8.898, 7.502, 12.24], [2.057, 3.175, 7.749], [10.387, 9.056, 6.168], [0.621, 9.553, 10.077], [5.102, 0.3, 6.154], [5.295, 5.914, 11.178], [5.566, 8.991, 8.504], [1.803, 4.717, 10.136], [1.744, 9.394, 11.182], [8.012, 3.575, 11.454], [7.103, 7.134, 5.671], [5.215, 9.202, 12.607], [1.957, 2.213, 5.335], [4.374, 2.607, 14.835], [1.336, 4.87, 5.851], [5.74, 9.527, 10.024], [1.181, 10.47, 15.078], [4.342, 4.586, 11.511], [10.428, 6.537, 10.403], [2.827, 1.575, 9.718], [7.074, 0.367, 11.791], [8.042, 7.936, 15.89], [9.511, 0.058, 12.686], [1.997, 4.602, 17.703], [1.242, 7.095, 21.17], [7.991, 6.284, 14.38], [4.383, 3.172, 16.37], [8.241, 5.729, 22.646], [9.992, 4.43, 22.275], [4.744, 1.846, 21.173], [4.744, 5.726, 22.642], [10.262, 1.292, 17.931], [0.18, 9.841, 17.985], [2.468, 9.059, 15.758], [7.679, 2.835, 17.088], [6.49, 9.678, 22.272], [6.494, 4.433, 22.273], [5.616, 1.649, 14.436], [6.506, 5.986, 18.624], [6.49, 8.206, 20.88], [1.443, 1.787, 18.99], [1.241, 1.844, 21.174], [9.569, 7.034, 16.955], [1.24, 8.535, 22.695], [8.239, 0.476, 22.65], [5.612, 5.471, 15.382], [9.923, 8.093, 18.567], [9.989, 9.68, 22.273], [2.992, 2.955, 20.889], [9.992, 2.956, 20.887], [8.238, 8.535, 22.692], [4.745, 3.286, 22.7], [6.738, 6.613, 16.705], [1.151, 7.179, 19.012], [6.498, 1.04, 16.978], [5.146, 9.609, 18.726], [4.738, 0.476, 22.645], [9.992, 8.205, 20.883], [2.991, 8.207, 20.883], [4.667, 6.712, 18.992], [8.241, 7.094, 21.168], [2.959, 2.708, 17.758], [1.607, 7.269, 16.112], [4.74, 7.094, 21.168], [2.993, 4.43, 22.275], [1.213, 2.396, 16.471], [1.242, 5.725, 22.644], [9.546, 3.386, 17.608], [6.896, 10.428, 18.588], [10.245, 5.231, 15.384], [3.002, 8.63, 17.642], [2.853, 6.552, 17.914], [4.118, 5.916, 16.472], [8.242, 3.287, 22.7], [8.177, 7.021, 19.14], [9.989, 5.677, 20.688], [7.541, 9.676, 14.932], [8.242, 1.843, 21.175], [4.301, 1.748, 18.958], [1.241, 3.284, 22.703], [2.984, 0.428, 20.689], [8.021, 9.105, 17.648], [2.992, 5.679, 20.689], [9.987, 0.428, 20.69], [3.379, 10.342, 18.71], [4.741, 8.534, 22.696], [6.489, 0.428, 20.689], [9.661, 10.312, 14.63], [6.627, 4.104, 18.143], [1.238, 0.475, 22.647], [6.493, 5.678, 20.685], [6.494, 2.957, 20.886], [2.99, 9.681, 22.273], [4.808, 4.007, 14.006], [8.321, 1.477, 18.858], [6.533, 3.329, 11.964], [0.458, 4.141, 16.682], [2.941, 0.652, 16.895], [1.98, 1.348, 15.492], [6.069, 0.204, 15.36], [8.707, 5.028, 15.074], [2.195, 7.136, 12.868], [3.044, 8.085, 13.863], [2.973, 1.948, 14.49], [9.231, 1.157, 16.105], [2.062, 0.287, 11.942], [7.537, 4.102, 15.54], [0.117, 6.9, 15.758], [10.257, 7.438, 11.558], [5.253, 3.712, 12.541]]}, "structure_after_r2SCAN": {"cell_angstrom": [10.5, 10.5, 28.0], "elements": "O O O O O O O O O O Si O O Si O Si O Si Si Si O O Si O Si Si O O O O O O O O O Si Si Si Si O O O O Si Si Si Si O O O O O O Si O Si Si Si O Si Si O O O Si O O O O O O O Hf O O Hf O O O Hf Hf O Hf O Hf Hf Hf Hf O Hf O O Hf O O O Hf Hf Hf O O O O O O O O O O O O Hf Hf O Hf Hf O O O Hf O O Hf O O O O O Hf O O O O O O Hf O O Hf O O O O Hf O O O Ga O Be Ga Be Be O O O O O Be Be Be", "tags": "00000010100110011001011100111000000101111111001101010010101110101011111111121122221111221121212211222221111222121122121111112121212212212211222211111111111111111", "positions_angstrom": [[5.554, 1.892, 6.274], [6.562, 4.452, 5.765], [10.26, 9.547, 7.711], [0.335, 1.472, 8.83], [4.855, 10.169, 7.638], [3.696, 0.195, 5.297], [8.641, 4.664, 12.324], [0.95, 10.071, 5.384], [1.145, 8.061, 12.068], [6.982, 8.707, 7.739], [5.445, 3.518, 6.568], [5.321, 6.9, 14.295], [4.509, 0.93, 11.568], [2.313, 3.588, 6.201], [0.058, 5.784, 7.976], [3.481, 7.58, 9.664], [2.133, 5.542, 12.617], [0.138, 5.9, 6.362], [1.889, 1.726, 8.433], [4.589, 8.258, 13.884], [4.656, 7.613, 8.543], [2.21, 6.873, 9.008], [8.017, 6.114, 12.741], [7.959, 3.903, 9.849], [2.177, 0.62, 5.757], [10.296, 10.442, 9.039], [6.44, 6.094, 12.262], [4.544, 9.218, 15.231], [8.892, 2.156, 11.562], [8.821, 9.131, 5.68], [3.919, 3.954, 6.11], [5.776, 3.847, 8.158], [0.394, 7.495, 6.012], [2.238, 0.575, 7.366], [6.264, 9.827, 5.498], [5.586, 10.198, 11.492], [7.304, 8.705, 6.125], [2.966, 1.396, 11.331], [0.942, 5.891, 9.37], [2.558, 2.85, 11.941], [8.908, 0.106, 9.913], [6.043, 5.74, 9.82], [3.054, 8.993, 10.333], [2.563, 4.439, 11.55], [7.601, 5.665, 6.208], [6.919, 4.729, 8.962], [8.601, 0.561, 11.461], [9.786, 8.058, 14.969], [7.612, 5.646, 7.83], [4.098, 6.908, 11.028], [9.173, 5.46, 5.761], [8.879, 7.353, 12.286], [2.057, 3.175, 7.749], [10.387, 9.056, 6.168], [0.623, 9.52, 10.043], [5.102, 0.3, 6.154], [5.281, 5.833, 11.19], [5.566, 8.991, 8.504], [1.797, 4.643, 10.122], [1.704, 9.327, 11.176], [7.976, 3.465, 11.431], [7.103, 7.134, 5.671], [5.19, 9.079, 12.632], [1.957, 2.213, 5.335], [4.331, 2.295, 14.81], [1.336, 4.87, 5.851], [5.72, 9.484, 10.037], [1.108, 10.166, 15.039], [4.316, 4.514, 11.522], [10.412, 6.45, 10.409], [2.815, 1.544, 9.726], [7.047, 0.265, 11.806], [7.987, 7.65, 15.945], [9.47, -0.101, 12.662], [1.94, 4.25, 17.683], [1.16, 6.672, 21.165], [7.934, 6.042, 14.4], [4.308, 2.803, 16.362], [8.159, 5.307, 22.641], [9.91, 4.007, 22.27], [4.662, 1.423, 21.168], [4.662, 5.304, 22.637], [10.182, 0.931, 17.924], [0.121, 9.476, 17.965], [2.396, 8.78, 15.768], [7.636, 2.518, 17.024], [6.408, 9.256, 22.267], [6.413, 4.011, 22.268], [5.603, 1.366, 14.422], [6.443, 5.623, 18.611], [6.408, 7.784, 20.875], [1.381, 1.375, 18.972], [1.159, 1.422, 21.169], [9.516, 6.73, 16.954], [1.159, 8.112, 22.69], [8.158, 0.054, 22.644], [5.54, 5.225, 15.323], [9.866, 7.736, 18.595], [9.908, 9.258, 22.268], [2.911, 2.533, 20.884], [9.91, 2.534, 20.882], [8.157, 8.113, 22.687], [4.663, 2.864, 22.694], [6.65, 6.301, 16.694], [1.084, 6.803, 19.001], [6.43, 0.733, 16.968], [5.058, 9.257, 18.71], [4.656, 0.054, 22.64], [9.91, 7.783, 20.878], [2.91, 7.785, 20.878], [4.582, 6.306, 18.977], [8.159, 6.672, 21.163], [2.893, 2.348, 17.742], [1.547, 6.975, 16.053], [4.659, 6.672, 21.163], [2.911, 4.007, 22.27], [1.162, 2.062, 16.44], [1.161, 5.303, 22.638], [9.497, 3.034, 17.574], [6.787, 10.114, 18.578], [10.18, 4.93, 15.379], [2.936, 8.27, 17.639], [2.796, 6.205, 17.89], [4.045, 5.582, 16.424], [8.161, 2.864, 22.694], [8.112, 6.634, 19.127], [9.907, 5.255, 20.682], [7.486, 9.361, 14.928], [8.16, 1.421, 21.17], [4.228, 1.367, 18.952], [1.159, 2.861, 22.697], [2.902, 0.006, 20.683], [7.94, 8.784, 17.696], [2.91, 5.256, 20.684], [9.906, 0.005, 20.684], [3.281, 9.98, 18.699], [4.659, 8.112, 22.691], [6.407, 0.006, 20.684], [9.596, 10.007, 14.598], [6.59, 3.755, 18.113], [1.157, 0.053, 22.642], [6.412, 5.256, 20.68], [6.413, 2.534, 20.88], [2.908, 9.259, 22.268], [4.744, 3.706, 13.988], [8.265, 1.115, 18.857], [6.49, 3.219, 11.92], [0.405, 3.804, 16.644], [2.85, 0.289, 16.872], [1.92, 1.03, 15.449], [6.029, -0.087, 15.349], [8.649, 4.751, 15.055], [2.116, 7.041, 12.843], [2.981, 7.95, 13.815], [2.941, 1.613, 14.453], [9.166, 0.819, 16.084], [2.005, 0.224, 11.932], [7.493, 3.809, 15.503], [0.057, 6.602, 15.743], [10.213, 7.341, 11.562], [5.195, 3.544, 12.506]]}, "run_times": ["melt and quench of 2 cells with the learned potential PET-MAD, 64 runs (161 atoms): 1,880 to 5,848 s each on 4 vCPUs (AMD EPYC, Intel Xeon).", "r²SCAN relaxation, 127 runs (161 atoms): 128 to 845 s each on 16 vCPUs (AMD EPYC, Intel Xeon).", "HSE06 single point, 4 runs (161 atoms): 317 to 617 s each on 16 vCPUs (AMD EPYC)."]}